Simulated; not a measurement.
{"formula": "Li(H2SeO3)(HSeO3)", "space_group": "Pc", "property": "refractive index and optical absorption", "method": {"name": "r²SCAN by independent particles, moved to HSE06's gap, without excitons, local fields, phonons or spin–orbit coupling", "program": "dft", "known_error": "In our tests on 54 crystals with direct gaps over 1.2 eV, it missed the refractive index measured below the gap by 3% on average, while Abbe numbers were about a quarter too high, and absorption near the edge was often only half the measured."}, "notes": ["Coordinates of k are in the reciprocal axes of the conventional cell.", "The remaining notes are on the crystal's structure and ground state.", "The gap in r²SCAN is typically 20 to 30% too narrow, by our tests."], "structure": {"cell": {"a": 5.46, "b": 7.935, "c": 7.137, "beta": 122.91}, "sites": [["Li", "2a", 0, 0.2395, 0], ["H", "2a", 0.0072, 0.392, 0.6063], ["H", "2a", 0.4996, 0.2269, 0.5605], ["H", "2a", 0.9039, 0.1485, 0.3317], ["Se", "2a", 0.33, 0.1008, 0.7752], ["Se", "2a", 0.6149, 0.3935, 0.2282], ["O", "2a", 0.0764, 0.0247, 0.5226], ["O", "2a", 0.171, 0.2724, 0.8038], ["O", "2a", 0.4164, 0.2904, 0.3009], ["O", "2a", 0.5792, 0.2045, 0.7204], ["O", "2a", 0.8094, 0.2291, 0.1973], ["O", "2a", 0.9015, 0.4801, 0.4811]], "relaxed_in": "r²SCAN", "starting_structure": "a measured one, of the deuterated compound, from the Crystallography Open Database"}, "values": {"refractive_index_at_long_wavelengths": 1.77, "electronic_permittivity": 3.13, "refractive_index_at_589_nm": 1.79, "refractive_index_at_589_nm_by_polarisation": {"along b": 1.77, "nearly perpendicular to the ab plane": 1.79, "at 6° from a": 1.83}, "birefringence_at_long_wavelengths": 0.048, "birefringence_at_589_nm": 0.053, "abbe_number": 42, "onset_of_direct_absorption_at_1_per_μm_eV": 6.01, "onset_above_band_gap_eV": 0.15, "onset_of_direct_absorption_at_10_per_μm_eV": 6.27, "direct_absorption_at_589_nm_per_μm": 0, "efficiency_of_an_ideal_solar_cell_0.5_μm_thick_by_direct_absorption_percent": 0.0}, "ground_state": {"method": "r²SCAN", "program": "dft", "energy_above_hull_meV_per_atom": 0, "magnetic_order": "none"}, "notes_on_the_results": {"notes": ["Every transition is moved up by 1.06 eV, which makes the least direct gap 5.95 eV, as in HSE06. The band gap in HSE06 is 5.86 eV, and without phonons nothing is absorbed between the two.", "The transition across r²SCAN's least direct gap, at a point near k = (0.5, 0.33, 0), is weak: its Kane energy 2|p|²/m is 0.09 eV, as a mean over polarisations. The first transition at that point whose mean Kane energy is 1 eV or more lies 0.82 eV higher.", "Some polarisation reaches 1 per μm at 5.97 eV, and at 6.15 eV all of them do, a spread of 0.18 eV. The first polarisation lies along b and the last at 56° from a, 90° apart.", "Up to 13 eV, the mean ε₂, smoothed, has peaks of 3.7 at 7.7 eV, 3.7 at 8.5 eV, 3.2 at 9.6 eV and 2.6 at 11.8 eV.", "The onsets share the error of HSE06's gap. In our tests on crystals other than halides to which it gave 4 to 6 eV, HSE06 missed 14 measured band gaps by 0.4 eV on average, nearly always too narrow, and 28 edges of absorption by as much, either way."]}, "run_times": {"this_property": ["HSE06 single point with band energies (24 atoms, 24 k-points, bands at 5 k-points): 54 s on 16 vCPUs (Intel Xeon).", "r²SCAN single point with independent-particle optics, 2 runs (24 atoms, 72 k-points): 24 s (1 k-point for the optics, 41 empty bands) and 4.6 min (62 empty bands) on 4 vCPUs (AMD EPYC).", "Together these used 34 vCPU-minutes."]}}